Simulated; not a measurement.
{"series": "on several surfaces: Pt(MeCp)Me₃ dissociates at a C–H bond of the ring's methyl", "what_changes": "the surface", "about": "These values are gathered from the members' own records, and the series may have further members that aren't given here. A pair of members is compared in the methods that have both. The methods disagree on it if two put it in opposite orders, each by more than any stated margin, and it's otherwise too close to tell if one is within that margin. Signs are counted likewise. A percentage is null where the mean size is within the margin. Agreement between methods doesn't show that they're right.", "quantities": [{"quantity": "the barrier from the lowest earlier minimum on the surface to the saddle, in eV"}, {"quantity": "the largest rise on the whole way from the reactants to the products, any desorption included, in eV"}, {"quantity": "the saddle's energy from the gas, in eV"}, {"quantity": "the adsorption energy, in eV", "methods_and_checks": ["Plane-wave PAW DFT on slabs in the DFT code, with no zero-point terms. A learned potential proposed the structures, r²SCAN+rVV10 converged them, and any other method is a single point on those. This sort of step missed our check against measurements. Against 10 barriers from the gas to the dissociation of H₂, CH₄ and NH₃ on elemental metals, derived from experiments, r²SCAN+rVV10 was off by 0.34 eV on average (55% of their mean size), and too low in 9. Of 24 differences over 0.3 eV between those cases, r²SCAN+rVV10 had the right sign in 24, and was off by 0.26 eV (35%) on average. Most of the references are for a rigid face, where ours relaxes. That of H₂ on Ru is on the way in from the gas, where ours is a later saddle. No precursor was checked. RPBE has no dispersion term, so can put a state that dispersion binds, as it does a large adsorbed molecule, far too high. The methods' agreement is therefore also counted without it."], "members": [{"member": "Ir(111), with a quarter layer of O in fcc hollows (2×2)", "r²SCAN+rVV10": -1.45, "rev-vdW-DF2": -1.2, "RPBE": 0.26}, {"member": "Pt(111), with a quarter layer of O in fcc hollows (2×2)", "note": "Its own record lists a doubt.", "r²SCAN+rVV10": -1.34, "rev-vdW-DF2": -1.06, "RPBE": 0.4}, {"member": "Ru(0001), with a quarter layer of O in hcp hollows (2×2)", "r²SCAN+rVV10": -1.27, "rev-vdW-DF2": -1.0, "RPBE": 0.36}, {"member": "bare Ir(111)", "r²SCAN+rVV10": -1.43, "rev-vdW-DF2": -1.08, "RPBE": 0.67}, {"member": "bare Pt(111)", "note": "Its own record lists a doubt.", "r²SCAN+rVV10": -1.66, "rev-vdW-DF2": -1.26, "RPBE": 0.47}, {"member": "bare Ru(0001)", "r²SCAN+rVV10": -1.77, "rev-vdW-DF2": -1.39, "RPBE": 0.61}], "agreement": {"margin": 0.03, "all methods but RPBE": {"on_each_member's_sign": {"agree": 6, "disagree": 0}, "on_each_pair's_order": {"agree": 13, "disagree": 0, "too_close_to_tell": 2}}, "all methods": {"on_each_member's_sign": {"agree": 0, "disagree": 6}, "on_each_pair's_order": {"agree": 4, "disagree": 10, "too_close_to_tell": 1}}, "rev-vdW-DF2 against r²SCAN+rVV10": {"on_each_member's_sign": {"agree": 6, "disagree": 0}, "on_each_pair's_order": {"agree": 13, "disagree": 0, "too_close_to_tell": 2}, "mean_difference": 0.322, "mean_absolute_difference_as_percent_of_the_mean_size": 21.6, "mean_absolute_difference_in_changes_between_members_as_percent_of_their_mean_size": 33.0}, "RPBE against r²SCAN+rVV10": {"on_each_member's_sign": {"agree": 0, "disagree": 6}, "on_each_pair's_order": {"agree": 4, "disagree": 10, "too_close_to_tell": 1}, "mean_difference": 1.95, "mean_absolute_difference_as_percent_of_the_mean_size": 131.1, "mean_absolute_difference_in_changes_between_members_as_percent_of_their_mean_size": 154.3}}}, {"quantity": "the reaction energy, in eV", "methods_and_checks": ["Plane-wave PAW DFT on slabs in the DFT code, with no zero-point terms. A learned potential proposed the structures, r²SCAN+rVV10 converged them, and any other method is a single point on those. This sort of step missed our check against measurements. Against 10 barriers from the gas to the dissociation of H₂, CH₄ and NH₃ on elemental metals, derived from experiments, r²SCAN+rVV10 was off by 0.34 eV on average (55% of their mean size), and too low in 9. Of 24 differences over 0.3 eV between those cases, r²SCAN+rVV10 had the right sign in 24, and was off by 0.26 eV (35%) on average. Most of the references are for a rigid face, where ours relaxes. That of H₂ on Ru is on the way in from the gas, where ours is a later saddle. No precursor was checked. RPBE has no dispersion term, so can put a state that dispersion binds, as it does a large adsorbed molecule, far too high. The methods' agreement is therefore also counted without it."], "members": [{"member": "Ir(111), with a quarter layer of O in fcc hollows (2×2)", "note": "In RPBE another of its products lies lower.", "r²SCAN+rVV10": -1.42, "rev-vdW-DF2": -1.02, "RPBE": 0.83}, {"member": "Pt(111), with a quarter layer of O in fcc hollows (2×2)", "note": "Its own record lists a doubt.", "r²SCAN+rVV10": -1.82, "rev-vdW-DF2": -1.52, "RPBE": 0.13}, {"member": "Ru(0001), with a quarter layer of O in hcp hollows (2×2)", "r²SCAN+rVV10": -0.86, "rev-vdW-DF2": -0.55, "RPBE": 1.27}, {"member": "bare Ir(111)", "r²SCAN+rVV10": -1.89, "rev-vdW-DF2": -1.41, "RPBE": 0.54}, {"member": "bare Pt(111)", "note": "Its own record lists a doubt.", "r²SCAN+rVV10": -1.91, "rev-vdW-DF2": -1.41, "RPBE": 0.5}, {"member": "bare Ru(0001)", "r²SCAN+rVV10": -2.52, "rev-vdW-DF2": -2.08, "RPBE": 0.05}], "agreement": {"margin": 0.03, "all methods but RPBE": {"on_each_member's_sign": {"agree": 6, "disagree": 0}, "on_each_pair's_order": {"agree": 12, "disagree": 2, "too_close_to_tell": 1}}, "all methods": {"on_each_member's_sign": {"agree": 0, "disagree": 6}, "on_each_pair's_order": {"agree": 12, "disagree": 2, "too_close_to_tell": 1}}, "rev-vdW-DF2 against r²SCAN+rVV10": {"on_each_member's_sign": {"agree": 6, "disagree": 0}, "on_each_pair's_order": {"agree": 12, "disagree": 2, "too_close_to_tell": 1}, "mean_difference": 0.405, "mean_absolute_difference_as_percent_of_the_mean_size": 23.3, "mean_absolute_difference_in_changes_between_members_as_percent_of_their_mean_size": 15.8}, "RPBE against r²SCAN+rVV10": {"on_each_member's_sign": {"agree": 0, "disagree": 6}, "on_each_pair's_order": {"agree": 12, "disagree": 2, "too_close_to_tell": 1}, "mean_difference": 2.29, "mean_absolute_difference_as_percent_of_the_mean_size": 131.9, "mean_absolute_difference_in_changes_between_members_as_percent_of_their_mean_size": 42.3}}}]}